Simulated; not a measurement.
{"series": "added F, on Mo(110), with half a layer of O in threefold hollows (2×1)", "what_changes": "the coverage", "about": "These values are gathered from the members' own records, and the series may have further members that aren't given here. A pair of members is compared in the methods that have both. The methods disagree on it if two put it in opposite orders, each by more than any stated margin, and it's otherwise too close to tell if one is within that margin. Signs are counted likewise. A percentage is null where the mean size is within the margin. Agreement between methods doesn't show that they're right.", "quantities": [{"quantity": "the mean energy of 1/2 F₂(g) → F(surface), in eV", "methods_and_checks": ["r²SCAN+rVV10, on the lowest structures that a search on learned potentials and DFT's relaxations found. A mean or a change counts from the starting surface. RPBE and rev-vdW-DF2 are single points on the r²SCAN+rVV10 structures and lattice, and of those only rev-vdW-DF2 has dispersion. The cell keeps the untreated lattice, so a modified layer can be strained. Energies have no zero-point, thermal or spin–orbit terms, and none is a barrier. Against measurements, r²SCAN+rVV10 overbound atoms on metals by a mean 12% of their bonds (28% for halogens), where RPBE erred by 5%, and its shifts of levels were off by 38%. Both missed our marks."], "members": [{"member": "3.6 per nm², or 1/4 for each (1×1) cell of the unreconstructed face", "note": "The added atoms lie on the surface, and break none of its back bonds.", "r²SCAN+rVV10": -4.1, "RPBE": -3.35, "rev-vdW-DF2": -3.79}, {"member": "7.2 per nm², or 1/2 for each (1×1) cell of the unreconstructed face", "note": "Back bonds broken in the cell: 8. Added atoms that lie beneath a neighbour: 0. The starting surface's adsorbed O counts among its own atoms, so an O's hop to another site also breaks back bonds. New bonds among the surface's own atoms: 8 Mo–O.", "r²SCAN+rVV10": -4.09, "RPBE": -3.29, "rev-vdW-DF2": -3.75}, {"member": "10.7 per nm², or 3/4 for each (1×1) cell of the unreconstructed face", "note": "Back bonds broken in the cell: 10. Added atoms that lie beneath a neighbour: 2. The starting surface's adsorbed O counts among its own atoms, so an O's hop to another site also breaks back bonds. Atoms other than H, N, O, S and halogens that lie over 1.2 Å from the starting places that they best match: 1 Mo (up to 2.6 Å; 1 lifted by over 1.5 Å, and at most 2.6). New bonds among the surface's own atoms: 6 Mo–O.", "r²SCAN+rVV10": -3.72, "RPBE": -3.02, "rev-vdW-DF2": -3.42}, {"member": "14.3 per nm², or 1 for each (1×1) cell of the unreconstructed face", "note": "Back bonds broken in the cell: 24. Added atoms that lie beneath a neighbour: 0. The starting surface's adsorbed O counts among its own atoms, so an O's hop to another site also breaks back bonds. Atoms other than H, N, O, S and halogens that lie over 1.2 Å from the starting places that they best match: 4 Mo (up to 4.9 Å; 4 lifted by over 1.5 Å, and at most 2.1). New bonds among the surface's own atoms: 20 Mo–O and 8 Mo–Mo.", "r²SCAN+rVV10": -3.58, "RPBE": -2.95, "rev-vdW-DF2": -3.34}, {"member": "21.5 per nm², or 3/2 for each (1×1) cell of the unreconstructed face", "note": "Back bonds broken in the cell: 28. Added atoms that lie beneath a neighbour: 4. The starting surface's adsorbed O counts among its own atoms, so an O's hop to another site also breaks back bonds. Atoms other than H, N, O, S and halogens that lie over 1.2 Å from the starting places that they best match: 4 Mo (up to 5.8 Å; 4 lifted by over 1.5 Å, and at most 3.9). New bonds among the surface's own atoms: 16 Mo–O.", "r²SCAN+rVV10": -3.59, "RPBE": -3.01, "rev-vdW-DF2": -3.33}], "agreement": {"margin": 0.03, "all methods": {"on_each_member's_sign": {"agree": 5, "disagree": 0}, "on_each_pair's_order": {"agree": 7, "disagree": 0, "too_close_to_tell": 3}}, "RPBE against r²SCAN+rVV10": {"on_each_member's_sign": {"agree": 5, "disagree": 0}, "on_each_pair's_order": {"agree": 7, "disagree": 0, "too_close_to_tell": 3}, "mean_difference": 0.692, "mean_absolute_difference_as_percent_of_the_mean_size": 18.1, "mean_absolute_difference_in_changes_between_members_as_percent_of_their_mean_size": 36.4}, "rev-vdW-DF2 against r²SCAN+rVV10": {"on_each_member's_sign": {"agree": 5, "disagree": 0}, "on_each_pair's_order": {"agree": 8, "disagree": 0, "too_close_to_tell": 2}, "mean_difference": 0.29, "mean_absolute_difference_as_percent_of_the_mean_size": 7.6, "mean_absolute_difference_in_changes_between_members_as_percent_of_their_mean_size": 16.2}}}, {"quantity": "the change of the work function, in eV", "methods_and_checks": [{"for": ["3.6 per nm², or 1/4 for each (1×1) cell of the unreconstructed face"], "about": "r²SCAN+rVV10, on the lowest structures that a search on learned potentials and DFT's relaxations found. A mean or a change counts from the starting surface. RPBE and rev-vdW-DF2 are single points on the r²SCAN+rVV10 structures and lattice, and of those only rev-vdW-DF2 has dispersion. The cell keeps the untreated lattice, so a modified layer can be strained. Energies have no zero-point, thermal or spin–orbit terms, and none is a barrier. Against measurements, r²SCAN+rVV10 overbound atoms on metals by a mean 12% of their bonds (28% for halogens), where RPBE erred by 5%, and its shifts of levels were off by 38%. Both missed our marks."}, {"for": ["7.2 per nm², or 1/2 for each (1×1) cell of the unreconstructed face", "10.7 per nm², or 3/4 for each (1×1) cell of the unreconstructed face", "14.3 per nm², or 1 for each (1×1) cell of the unreconstructed face", "21.5 per nm², or 3/2 for each (1×1) cell of the unreconstructed face"], "about": "r²SCAN+rVV10, on the lowest structures that a search on learned potentials and DFT's relaxations found. A mean or a change counts from the starting surface. RPBE and rev-vdW-DF2 are single points on the r²SCAN+rVV10 structures and lattice, and of those only rev-vdW-DF2 has dispersion. The cell keeps the untreated lattice, so a modified layer can be strained. Energies have no zero-point, thermal or spin–orbit terms, and none is a barrier. Against measurements, r²SCAN+rVV10 overbound atoms on metals by a mean 12% of their bonds (28% for halogens), where RPBE erred by 5%, and its shifts of levels were off by 38%. Both missed our marks. A rebuilt layer's shift of levels depends on the structure that its search ended in, which all the methods share. In 76 such layers a second search moved it by a mean 22% (0.24 eV) in r²SCAN+rVV10, and by up to 2 eV, with a change of sign. It moved 78 plain overlayers' shifts by a mean 4%, and seven of those by 0.05 to 0.5 eV."}], "members": [{"member": "3.6 per nm², or 1/4 for each (1×1) cell of the unreconstructed face", "r²SCAN+rVV10": 0.56, "RPBE": 0.52, "rev-vdW-DF2": 0.51}, {"member": "7.2 per nm², or 1/2 for each (1×1) cell of the unreconstructed face", "r²SCAN+rVV10": 0.74, "RPBE": 0.66, "rev-vdW-DF2": 0.64}, {"member": "10.7 per nm², or 3/4 for each (1×1) cell of the unreconstructed face", "r²SCAN+rVV10": 0.97, "RPBE": 0.88, "rev-vdW-DF2": 0.81}, {"member": "14.3 per nm², or 1 for each (1×1) cell of the unreconstructed face", "r²SCAN+rVV10": 1.58, "RPBE": 1.46, "rev-vdW-DF2": 1.4}, {"member": "21.5 per nm², or 3/2 for each (1×1) cell of the unreconstructed face", "r²SCAN+rVV10": 1.74, "RPBE": 1.46, "rev-vdW-DF2": 1.3}], "agreement": {"margin": 0.03, "all methods": {"on_each_member's_sign": {"agree": 5, "disagree": 0}, "on_each_pair's_order": {"agree": 9, "disagree": 1}}, "RPBE against r²SCAN+rVV10": {"on_each_member's_sign": {"agree": 5, "disagree": 0}, "on_each_pair's_order": {"agree": 9, "disagree": 0, "too_close_to_tell": 1}, "mean_difference": -0.122, "mean_absolute_difference_as_percent_of_the_mean_size": 10.9, "mean_absolute_difference_in_changes_between_members_as_percent_of_their_mean_size": 16.3}, "rev-vdW-DF2 against r²SCAN+rVV10": {"on_each_member's_sign": {"agree": 5, "disagree": 0}, "on_each_pair's_order": {"agree": 9, "disagree": 1}, "mean_difference": -0.186, "mean_absolute_difference_as_percent_of_the_mean_size": 16.6, "mean_absolute_difference_in_changes_between_members_as_percent_of_their_mean_size": 26.9}}}, {"quantity": "the energy to take off Mo(g), in eV", "methods_and_checks": ["r²SCAN+rVV10. Each value is one local removal from the lowest structure that a search found, with ligands from within 5 Å. What stays behind was only relaxed, so a value is an upper bound, and can jump by several eV between members with the atom that was within reach and how well its hole heals. All the methods share those structures, so their agreement doesn't make such a jump a trend in etching. None has been checked against a measurement. RPBE and rev-vdW-DF2 are single points on the r²SCAN+rVV10 structures and lattice, and of those only rev-vdW-DF2 has dispersion. The cell keeps the untreated lattice, so a modified layer can be strained. Energies have no zero-point, thermal or spin–orbit terms, and none is a barrier."], "members": [{"member": "3.6 per nm², or 1/4 for each (1×1) cell of the unreconstructed face", "note": "Bonds cut: 6 Mo–Mo, 1 Mo–O and 1 Mo–F.", "r²SCAN+rVV10": 7.72, "RPBE": 6.9, "rev-vdW-DF2": 8.34}, {"member": "7.2 per nm², or 1/2 for each (1×1) cell of the unreconstructed face", "note": "Bonds cut: 6 Mo–Mo, 1 Mo–O and 2 Mo–F.", "r²SCAN+rVV10": 7.29, "RPBE": 6.39, "rev-vdW-DF2": 7.85}], "agreement": {"margin": 0.03, "all methods": {"on_each_member's_sign": {"agree": 2, "disagree": 0}, "on_each_pair's_order": {"agree": 1, "disagree": 0}}, "RPBE against r²SCAN+rVV10": {"on_each_member's_sign": {"agree": 2, "disagree": 0}, "on_each_pair's_order": {"agree": 1, "disagree": 0}, "mean_difference": -0.86, "mean_absolute_difference_as_percent_of_the_mean_size": 11.5, "mean_absolute_difference_in_changes_between_members_as_percent_of_their_mean_size": 18.6}, "rev-vdW-DF2 against r²SCAN+rVV10": {"on_each_member's_sign": {"agree": 2, "disagree": 0}, "on_each_pair's_order": {"agree": 1, "disagree": 0}, "mean_difference": 0.59, "mean_absolute_difference_as_percent_of_the_mean_size": 7.9, "mean_absolute_difference_in_changes_between_members_as_percent_of_their_mean_size": 14.0}}}, {"quantity": "the energy to take off MoO₂F₂(g), in eV", "methods_and_checks": ["r²SCAN+rVV10. Each value is one local removal from the lowest structure that a search found, with ligands from within 5 Å. What stays behind was only relaxed, so a value is an upper bound, and can jump by several eV between members with the atom that was within reach and how well its hole heals. All the methods share those structures, so their agreement doesn't make such a jump a trend in etching. None has been checked against a measurement. RPBE and rev-vdW-DF2 are single points on the r²SCAN+rVV10 structures and lattice, and of those only rev-vdW-DF2 has dispersion. The cell keeps the untreated lattice, so a modified layer can be strained. Energies have no zero-point, thermal or spin–orbit terms, and none is a barrier."], "members": [{"member": "3.6 per nm², or 1/4 for each (1×1) cell of the unreconstructed face", "note": "Bonds cut: 6 Mo–Mo, 5 Mo–O and 5 Mo–F. It had 2 of its 4 ligands, and took 2 from other atoms.", "r²SCAN+rVV10": 7.73, "RPBE": 4.52, "rev-vdW-DF2": 6.73}, {"member": "7.2 per nm², or 1/2 for each (1×1) cell of the unreconstructed face", "note": "Bonds cut: 6 Mo–Mo, 4 Mo–O and 5 Mo–F. It had 3 of its 4 ligands, and took 1 from other atoms. With the rest in its lowest known form it would be 6.52 eV in r²SCAN+rVV10.", "r²SCAN+rVV10": 7.0, "RPBE": 3.15, "rev-vdW-DF2": 5.77}, {"member": "10.7 per nm², or 3/4 for each (1×1) cell of the unreconstructed face", "note": "Bonds cut: 7 Mo–O and 3 Mo–F. It had 3 of its 4 ligands, and took 1 from other atoms.", "r²SCAN+rVV10": 1.81, "RPBE": -0.58, "rev-vdW-DF2": 1.16}, {"member": "14.3 per nm², or 1 for each (1×1) cell of the unreconstructed face", "note": "Bonds cut: 7 Mo–O, 2 Mo–F and 5 Mo–Mo. It had 3 of its 4 ligands, and took 1 from other atoms. Its own record lists a doubt.", "r²SCAN+rVV10": 4.55, "RPBE": 1.33, "rev-vdW-DF2": 3.86}, {"member": "21.5 per nm², or 3/2 for each (1×1) cell of the unreconstructed face", "note": "Bonds cut: 6 Mo–O, 2 Mo–Mo and 5 Mo–F. It had 2 of its 4 ligands, and took 2 from other atoms.", "r²SCAN+rVV10": 5.53, "RPBE": 2.25, "rev-vdW-DF2": 4.7}], "agreement": {"margin": 0.03, "all methods": {"on_each_member's_sign": {"agree": 4, "disagree": 1}, "on_each_pair's_order": {"agree": 10, "disagree": 0}}, "RPBE against r²SCAN+rVV10": {"on_each_member's_sign": {"agree": 4, "disagree": 1}, "on_each_pair's_order": {"agree": 10, "disagree": 0}, "mean_difference": -3.19, "mean_absolute_difference_as_percent_of_the_mean_size": 59.9, "mean_absolute_difference_in_changes_between_members_as_percent_of_their_mean_size": 20.9}, "rev-vdW-DF2 against r²SCAN+rVV10": {"on_each_member's_sign": {"agree": 5, "disagree": 0}, "on_each_pair's_order": {"agree": 10, "disagree": 0}, "mean_difference": -0.88, "mean_absolute_difference_as_percent_of_the_mean_size": 16.5, "mean_absolute_difference_in_changes_between_members_as_percent_of_their_mean_size": 10.3}}}, {"quantity": "the energy to take off MoOF₄(g), in eV", "methods_and_checks": ["r²SCAN+rVV10. Each value is one local removal from the lowest structure that a search found, with ligands from within 5 Å. What stays behind was only relaxed, so a value is an upper bound, and can jump by several eV between members with the atom that was within reach and how well its hole heals. All the methods share those structures, so their agreement doesn't make such a jump a trend in etching. None has been checked against a measurement. RPBE and rev-vdW-DF2 are single points on the r²SCAN+rVV10 structures and lattice, and of those only rev-vdW-DF2 has dispersion. The cell keeps the untreated lattice, so a modified layer can be strained. Energies have no zero-point, thermal or spin–orbit terms, and none is a barrier."], "members": [{"member": "3.6 per nm², or 1/4 for each (1×1) cell of the unreconstructed face", "note": "Bonds cut: 12 Mo–F, 6 Mo–Mo and 3 Mo–O. It had 1 of its 5 ligands, and took 4 from other atoms.", "r²SCAN+rVV10": 7.7, "RPBE": 4.18, "rev-vdW-DF2": 6.58}, {"member": "7.2 per nm², or 1/2 for each (1×1) cell of the unreconstructed face", "note": "Bonds cut: 6 Mo–Mo, 2 Mo–O and 10 Mo–F. It had 3 of its 5 ligands, and took 2 from other atoms. With the rest in its lowest known form it would be 6.60 eV in r²SCAN+rVV10.", "r²SCAN+rVV10": 6.84, "RPBE": 3.11, "rev-vdW-DF2": 5.61}, {"member": "10.7 per nm², or 3/4 for each (1×1) cell of the unreconstructed face", "note": "Bonds cut: 3 Mo–F and 2 Mo–O. It had 5 of its 5 ligands already.", "r²SCAN+rVV10": 2.61, "RPBE": 0.23, "rev-vdW-DF2": 1.82}, {"member": "14.3 per nm², or 1 for each (1×1) cell of the unreconstructed face", "note": "Bonds cut: 5 Mo–Mo, 3 Mo–O and 4 Mo–F. It had 4 of its 5 ligands, and took 1 from other atoms.", "r²SCAN+rVV10": 3.78, "RPBE": 0.57, "rev-vdW-DF2": 2.95}, {"member": "21.5 per nm², or 3/2 for each (1×1) cell of the unreconstructed face", "note": "Bonds cut: 3 Mo–O, 2 Mo–Mo and 10 Mo–F. It had 4 of its 5 ligands, but by the net change it left 2 of those behind, and took 3 from other atoms.", "r²SCAN+rVV10": 2.83, "RPBE": 0.59, "rev-vdW-DF2": 2.22}], "agreement": {"margin": 0.03, "all methods": {"on_each_member's_sign": {"agree": 5, "disagree": 0}, "on_each_pair's_order": {"agree": 9, "disagree": 0, "too_close_to_tell": 1}}, "RPBE against r²SCAN+rVV10": {"on_each_member's_sign": {"agree": 5, "disagree": 0}, "on_each_pair's_order": {"agree": 9, "disagree": 0, "too_close_to_tell": 1}, "mean_difference": -3.02, "mean_absolute_difference_as_percent_of_the_mean_size": 63.5, "mean_absolute_difference_in_changes_between_members_as_percent_of_their_mean_size": 29.0}, "rev-vdW-DF2 against r²SCAN+rVV10": {"on_each_member's_sign": {"agree": 5, "disagree": 0}, "on_each_pair's_order": {"agree": 10, "disagree": 0}, "mean_difference": -0.916, "mean_absolute_difference_as_percent_of_the_mean_size": 19.3, "mean_absolute_difference_in_changes_between_members_as_percent_of_their_mean_size": 11.1}}}, {"quantity": "the energy to take off MoF(g), in eV", "methods_and_checks": ["r²SCAN+rVV10. Each value is one local removal from the lowest structure that a search found, with ligands from within 5 Å. What stays behind was only relaxed, so a value is an upper bound, and can jump by several eV between members with the atom that was within reach and how well its hole heals. All the methods share those structures, so their agreement doesn't make such a jump a trend in etching. None has been checked against a measurement. RPBE and rev-vdW-DF2 are single points on the r²SCAN+rVV10 structures and lattice, and of those only rev-vdW-DF2 has dispersion. The cell keeps the untreated lattice, so a modified layer can be strained. Energies have no zero-point, thermal or spin–orbit terms, and none is a barrier."], "members": [{"member": "14.3 per nm², or 1 for each (1×1) cell of the unreconstructed face", "note": "Bonds cut: 5 Mo–Mo, 2 Mo–F and 1 Mo–O. It had 1 of its 1 ligand already.", "r²SCAN+rVV10": 5.66, "RPBE": 4.34, "rev-vdW-DF2": 6.1}, {"member": "21.5 per nm², or 3/2 for each (1×1) cell of the unreconstructed face", "note": "Bonds cut: 2 Mo–Mo and 5 Mo–F. It had 1 of its 1 ligand already.", "r²SCAN+rVV10": 5.64, "RPBE": 4.21, "rev-vdW-DF2": 5.83}], "agreement": {"margin": 0.03, "all methods": {"on_each_member's_sign": {"agree": 2, "disagree": 0}, "on_each_pair's_order": {"agree": 0, "disagree": 0, "too_close_to_tell": 1}}, "RPBE against r²SCAN+rVV10": {"on_each_member's_sign": {"agree": 2, "disagree": 0}, "on_each_pair's_order": {"agree": 0, "disagree": 0, "too_close_to_tell": 1}, "mean_difference": -1.38, "mean_absolute_difference_as_percent_of_the_mean_size": 24.3, "mean_absolute_difference_in_changes_between_members_as_percent_of_their_mean_size": null}, "rev-vdW-DF2 against r²SCAN+rVV10": {"on_each_member's_sign": {"agree": 2, "disagree": 0}, "on_each_pair's_order": {"agree": 0, "disagree": 0, "too_close_to_tell": 1}, "mean_difference": 0.315, "mean_absolute_difference_as_percent_of_the_mean_size": 5.6, "mean_absolute_difference_in_changes_between_members_as_percent_of_their_mean_size": null}}}]}